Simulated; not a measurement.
{"material": "amorphous SiO₂/largely crystalline HfO₂ with an oxide layer of Nb, at 3.6×10¹⁴ cations/cm²", "family": "thinner and thicker dipole layers between amorphous silica and largely crystalline hafnia", "design": {"dopant": "Nb", "codopant": null, "share": 50, "cations": 4}, "added_cations_1e14_per_cm2": {"Nb": 3.63}, "method": "Learned potentials made this structure. NEP89 quenched the two films, and PET-MAD relaxed them, and then, with every mass set to 25 u, melted the middle of the stack at 5000 K, held it at 3200 K for 4.5 ps, cooled it to 1400 K in 9 ps and then to 100 K, and relaxed it. r²SCAN at 500 eV (PAW, Γ point, dipole correction) then relaxed it for up to 12 steps, towards 0.12 eV/Å. Atoms tagged 0 stayed where the potentials put them, and those tagged 2 moved as one body. The undoped stacks' and crystalline oxides' values were calculated beforehand in the DFT code, with the same PAW files. A threshold shift is the vacuum step of a blank, which is the same stack with a layer of HfO₂, less this stack's. The blank's layer has as many cations as this one. What HSE06 adds to the blank is taken from a blank with eight. No cell was tested for whether bonds still join the silica to the hafnia.", "check_against_measurements": "At this dose the method failed its check. With La, Al and Y, mean shifts from the blank were 0.165 V off, where predicting no shift gives 0.166, though the three came out in the measured order. From the stack with no layer, which wasn't the check's zero, they were 0.05 V off. The measured values were interpolated or scaled from other doses, and the other elements and quantities are unchecked at this one. No measured shift was compared for Nb.", "limits": "There is no silicon channel, gate metal or fixed charge, and the layer was put at the interface by hand. The potentials have no explicit long-range electrostatics. PET-MAD's energies favour large dipoles more than r²SCAN's do, so it probably exaggerates differences between layers. The slab's free faces can set its gap. The melt's height is fixed by an assumed volume for each oxide, which the added thickness mostly repeats.", "note": "This is one small glass. Its step scatters from glass to glass by 0.6 to 1.2 V, depending on the layer, so only the mean of many is a prediction. A state's shares are as the DFT code divides it among the atoms, and another division would give other shares.", "zero_of_the_shifts": "The blank only adds HfO₂ to HfO₂, which should shift nothing, yet its vacuum step lies 0.21 ± 0.05 V from that of the stack with no layer, for an unknown cause. So the zero of these shifts is unsure by about that much, and those from the blank were mostly more negative than the measured ones.", "threshold_shift_of_all_cells_V": {"mean": -0.245, "standard_error": 0.067, "cells": 128, "mean_from_the_stack_with_no_layer": -0.032}, "r2SCAN": {"vacuum_step_hafnia_less_silica_eV": -1.386, "slab_gap_eV": 3.256, "highest_filled_state_shares": {"O": 0.94, "Si": 0.01, "Hf": 0.03, "Nb": 0.01}, "lowest_empty_state_shares": {"O": 0.33, "Si": 0.02, "Hf": 0.01, "Nb": 0.64}, "threshold_shift_V": 0.872, "largest_force_left_eV_per_angstrom": 0.119, "dopants": {"Nb": {"effective_coordination_number": 4.24, "oxygen_bond_angstrom": 1.875, "share_of_its_oxygens_on_Si": 0.5, "share_of_its_oxygens_on_Hf": 0.38}}, "Si_O_Si_bridges": 43, "oxygens_on_one_Si": 10, "O_O_bonds": 0}, "structure_from_the_learned_potentials": {"cell_angstrom": [10.5, 10.5, 28.0], "elements": "O O O Si O O Si O O Si Si Si O O Si Si O Si O Si O Si Si Si O O Si O Si O O O Si Si O O Si O O Si O O Si O O O O O O O O O O Si O Si Si O O Si O O O O O O O O Si O O O O Hf Hf O O O O O O O O Hf Hf O O Hf O O O Hf O O O O Hf Hf O O O O Hf O Hf O O O Hf O Hf Hf O O O O O Hf Hf Hf O O O Hf Hf O O Hf O Hf O O O Hf O Hf O O O O Hf O Hf O O O O O O O Nb Nb Nb O O Nb O O", "tags": "01101111001111000100001000001101110101111011110100001100111001111000101021211221222121121211111111222211122221221211122112212211122222112112221111111111111111", "positions_angstrom": [[9.99, 1.163, 5.419], [6.735, 1.392, 10.845], [5.87, 0.048, 12.869], [6.334, 0.602, 7.209], [10.217, 8.432, 9.404], [7.248, 5.33, 12.411], [8.252, 4.165, 11.925], [10.486, 8.824, 12.025], [8.33, 4.993, 7.912], [7.31, 4.896, 9.176], [0.09, 1.832, 9.369], [4.313, 8.598, 9.864], [8.214, 9.602, 10.774], [0.114, 3.008, 10.446], [10.016, 8.405, 7.8], [2.273, 7.023, 7.029], [2.165, 5.665, 6.131], [7.315, 6.673, 11.516], [5.89, 4.426, 8.495], [10.462, 2.546, 6.208], [2.137, 4.033, 8.2], [7.879, 7.685, 5.986], [3.535, 6.094, 11.661], [8.198, 4.75, 6.295], [9.816, 9.944, 7.299], [5.176, 10.099, 6.657], [4.969, 8.501, 6.879], [7.59, 0.715, 6.191], [4.96, 2.892, 14.546], [6.862, 6.263, 9.988], [8.616, 7.689, 7.423], [4.42, 5.69, 12.948], [0.537, 4.268, 11.35], [9.434, 8.53, 10.81], [2.608, 6.528, 8.554], [7.906, 3.906, 10.334], [9.007, 10.452, 5.974], [2.139, 6.357, 12.5], [3.424, 4.903, 10.512], [7.736, 0.443, 9.971], [2.14, 0.11, 12.223], [3.49, 7.952, 6.435], [5.563, 9.066, 12.318], [8.836, 7.13, 11.263], [9.175, 1.108, 9.661], [2.255, 2.055, 19.132], [8.546, 9.016, 5.222], [9.725, 4.791, 12.093], [6.987, 0.029, 8.574], [0.841, 7.789, 7.078], [8.214, 6.169, 5.452], [1.482, 3.083, 5.848], [5.436, 9.359, 10.73], [5.486, 1.334, 11.916], [6.249, 7.796, 6.141], [5.566, 3.624, 7.096], [2.313, 5.164, 9.357], [6.616, 7.827, 12.416], [1.478, 1.043, 9.779], [2.477, 4.132, 6.616], [10.492, 2.224, 7.791], [8.278, 2.917, 12.954], [4.068, 1.26, 11.047], [3.045, 9.604, 9.829], [3.981, 7.322, 10.751], [5.664, 2.043, 7.409], [4.088, 3.887, 6.468], [4.992, 8.235, 8.468], [2.691, 0.443, 10.696], [6.736, 4.058, 6.048], [0.957, 5.352, 10.21], [9.41, 3.754, 5.865], [3.484, 0.345, 20.764], [8.733, 0.326, 18.557], [2.072, 5.602, 21.249], [4.722, 1.862, 18.346], [2.219, 9.141, 19.121], [8.692, 2.104, 22.728], [8.694, 9.099, 22.73], [2.635, 5.622, 18.975], [0.956, 0.353, 20.964], [6.208, 3.854, 20.964], [0.634, 9.103, 22.776], [6.505, 5.477, 16.84], [9.988, 0.352, 22.356], [7.834, 3.904, 17.031], [2.328, 7.553, 17.177], [2.072, 9.102, 21.249], [3.355, 6.258, 15.268], [8.693, 5.604, 22.731], [7.574, 8.984, 19.126], [8.842, 3.873, 18.724], [7.553, 2.135, 19.075], [10.235, 5.358, 18.413], [7.68, 7.316, 17.064], [4.958, 1.645, 15.594], [3.614, 7.5, 18.677], [6.287, 2.284, 16.984], [8.736, 7.347, 20.771], [3.442, 9.1, 22.722], [8.736, 0.348, 20.773], [0.634, 2.103, 22.777], [0.885, 9.146, 17.242], [4.753, 9.287, 18.592], [1.241, 5.82, 17.074], [6.208, 0.355, 20.963], [3.483, 3.849, 20.766], [0.955, 3.852, 20.961], [4.736, 7.352, 22.351], [7.661, 5.608, 19.11], [7.324, 9.103, 21.257], [2.07, 2.103, 21.248], [5.146, 8.682, 15.735], [5.882, 2.102, 22.777], [5.264, 6.872, 17.817], [10.062, 2.214, 18.612], [10.485, 2.744, 15.561], [4.735, 0.351, 22.349], [9.988, 3.852, 22.355], [0.94, 1.979, 17.226], [1.006, 5.287, 15.126], [0.957, 7.352, 20.963], [6.209, 7.354, 20.966], [3.521, 3.69, 18.612], [4.736, 3.852, 22.35], [5.882, 5.602, 22.778], [6.264, 6.351, 15.046], [6.304, 8.818, 17.376], [4.294, 8.504, 13.14], [7.322, 2.103, 21.256], [3.441, 2.1, 22.719], [3.443, 5.604, 22.721], [0.636, 5.601, 22.775], [9.988, 7.351, 22.355], [1.557, 3.838, 12.535], [8.998, 7.282, 18.572], [3.485, 7.348, 20.764], [5.232, 4.188, 17.776], [10.025, 9.113, 18.773], [8.733, 3.851, 20.773], [7.323, 5.603, 21.258], [5.882, 9.104, 22.777], [3.487, 0.356, 18.669], [10.368, 7.375, 16.969], [10.11, 0.311, 16.943], [7.781, 1.683, 15.478], [2.041, 3.782, 17.217], [1.12, 9.214, 14.97], [9.953, 0.612, 13.61], [3.457, 3.548, 14.484], [2.376, 4.997, 13.917], [9.132, 2.116, 14.467], [0.794, 9.87, 13.322], [6.013, 3.824, 15.374], [2.207, 0.373, 17.099], [4.75, 7.241, 14.568], [7.069, 0.226, 17.339], [5.382, 2.549, 12.982]]}, "structure_after_r2SCAN": {"cell_angstrom": [10.5, 10.5, 28.0], "elements": "O O O Si O O Si O O Si Si Si O O Si Si O Si O Si O Si Si Si O O Si O Si O O O Si Si O O Si O O Si O O Si O O O O O O O O O O Si O Si Si O O Si O O O O O O O O Si O O O O Hf Hf O O O O O O O O Hf Hf O O Hf O O O Hf O O O O Hf Hf O O O O Hf O Hf O O O Hf O Hf Hf O O O O O Hf Hf Hf O O O Hf Hf O O Hf O Hf O O O Hf O Hf O O O O Hf O Hf O O O O O O O Nb Nb Nb O O Nb O O", "tags": "01101111001111000100001000001101110101111011110100001100111001111000101021211221222121121211111111222211122221221211122112212211122222112112221111111111111111", "positions_angstrom": [[9.99, 1.163, 5.419], [6.772, 1.329, 10.834], [5.81, -0.003, 12.837], [6.334, 0.602, 7.209], [10.214, 8.375, 9.392], [7.262, 5.272, 12.4], [8.255, 4.11, 11.894], [10.568, 8.742, 11.934], [8.33, 4.993, 7.912], [7.31, 4.896, 9.176], [0.097, 1.79, 9.347], [4.302, 8.55, 9.858], [8.221, 9.54, 10.765], [0.085, 2.983, 10.397], [10.016, 8.405, 7.8], [2.273, 7.023, 7.029], [2.165, 5.665, 6.131], [7.304, 6.629, 11.534], [5.89, 4.426, 8.495], [10.462, 2.546, 6.208], [2.137, 4.033, 8.2], [7.879, 7.685, 5.986], [3.568, 6.008, 11.595], [8.198, 4.75, 6.295], [9.816, 9.944, 7.299], [5.176, 10.099, 6.657], [4.969, 8.501, 6.879], [7.59, 0.715, 6.191], [4.914, 2.745, 14.425], [6.859, 6.253, 9.996], [8.616, 7.689, 7.423], [4.497, 5.56, 12.822], [0.528, 4.224, 11.304], [9.438, 8.467, 10.797], [2.608, 6.528, 8.554], [7.906, 3.88, 10.303], [9.007, 10.452, 5.974], [2.192, 6.265, 12.465], [3.421, 4.833, 10.454], [7.763, 0.386, 9.96], [2.188, 0.075, 12.175], [3.49, 7.952, 6.435], [5.513, 9.007, 12.313], [8.824, 7.091, 11.299], [9.205, 1.034, 9.65], [2.189, 1.814, 18.944], [8.546, 9.016, 5.222], [9.728, 4.732, 12.08], [6.987, 0.029, 8.574], [0.841, 7.789, 7.078], [8.214, 6.169, 5.452], [1.482, 3.083, 5.848], [5.434, 9.295, 10.722], [5.479, 1.263, 11.834], [6.249, 7.796, 6.141], [5.566, 3.624, 7.096], [2.296, 5.16, 9.341], [6.576, 7.764, 12.45], [1.496, 1.022, 9.732], [2.477, 4.132, 6.616], [10.492, 2.224, 7.791], [8.271, 2.814, 12.856], [4.092, 1.215, 10.925], [3.031, 9.545, 9.799], [3.991, 7.246, 10.698], [5.664, 2.043, 7.409], [4.088, 3.887, 6.468], [4.992, 8.235, 8.468], [2.701, 0.405, 10.641], [6.736, 4.058, 6.048], [0.94, 5.34, 10.194], [9.41, 3.754, 5.865], [3.411, 0.106, 20.57], [8.686, 0.101, 18.372], [1.998, 5.362, 21.055], [4.661, 1.634, 18.17], [2.158, 8.914, 18.928], [8.619, 1.864, 22.534], [8.621, 8.86, 22.536], [2.581, 5.392, 18.787], [0.883, 0.113, 20.77], [6.134, 3.614, 20.77], [0.561, 8.864, 22.582], [6.471, 5.253, 16.696], [9.915, 0.112, 22.162], [7.806, 3.672, 16.852], [2.294, 7.324, 16.992], [1.999, 8.862, 21.055], [3.431, 6.059, 15.152], [8.62, 5.364, 22.537], [7.517, 8.752, 18.948], [8.793, 3.641, 18.546], [7.484, 1.912, 18.883], [10.177, 5.123, 18.273], [7.656, 7.104, 16.892], [4.915, 1.468, 15.432], [3.572, 7.276, 18.486], [6.248, 2.071, 16.828], [8.662, 7.107, 20.577], [3.369, 8.86, 22.528], [8.663, 0.108, 20.579], [0.56, 1.863, 22.583], [0.845, 8.917, 17.098], [4.69, 9.059, 18.38], [1.198, 5.591, 16.966], [6.135, 0.115, 20.769], [3.409, 3.61, 20.572], [0.881, 3.612, 20.767], [4.662, 7.112, 22.156], [7.588, 5.372, 18.909], [7.251, 8.864, 21.062], [1.997, 1.864, 21.054], [5.176, 8.515, 15.54], [5.808, 1.863, 22.583], [5.222, 6.656, 17.634], [10.003, 1.985, 18.455], [10.417, 2.586, 15.472], [4.662, 0.112, 22.155], [9.915, 3.612, 22.161], [0.898, 1.752, 17.084], [0.979, 5.143, 15.016], [0.884, 7.112, 20.769], [6.136, 7.114, 20.771], [3.477, 3.449, 18.434], [4.662, 3.612, 22.156], [5.809, 5.362, 22.584], [6.313, 6.167, 14.901], [6.27, 8.597, 17.191], [4.232, 8.396, 13.062], [7.249, 1.864, 21.061], [3.367, 1.861, 22.525], [3.369, 5.364, 22.526], [0.562, 5.361, 22.581], [9.914, 7.112, 22.161], [1.57, 3.743, 12.439], [8.943, 7.061, 18.402], [3.411, 7.108, 20.57], [5.203, 3.962, 17.656], [9.963, 8.896, 18.614], [8.66, 3.611, 20.579], [7.25, 5.363, 21.063], [5.809, 8.865, 22.583], [3.438, 0.125, 18.477], [10.336, 7.149, 16.846], [10.07, 0.089, 16.79], [7.735, 1.484, 15.309], [2.002, 3.55, 17.051], [1.127, 9.011, 14.862], [9.999, 0.476, 13.515], [3.412, 3.388, 14.386], [2.373, 4.87, 13.843], [9.105, 1.953, 14.342], [0.864, 9.754, 13.248], [5.956, 3.668, 15.259], [2.167, 0.155, 16.91], [4.801, 7.038, 14.403], [7.037, 0.004, 17.162], [5.359, 2.494, 12.867]]}, "run_times": ["melt and quench of 2 cells with the learned potential PET-MAD, 64 runs (158 atoms): 1,985 to 5,702 s each on 4 vCPUs (AMD EPYC, Intel Xeon).", "r²SCAN relaxation, 128 runs (158 atoms): 85 to 743 s each on 16 vCPUs (AMD EPYC, Intel Xeon).", "HSE06 single point, 4 runs (158 atoms): 402 to 542 s each on 16 vCPUs (AMD EPYC)."]}